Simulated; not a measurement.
{"formula": "LaRhSi", "space_group": "Pnma", "property": "orbital make-up of the electronic states", "method": {"name": "r²SCAN, with Löwdin's projections of the states", "program": "our DFT code", "known_error": "In our tests on 61 crystals, our DFT code and VASP agreed within 0.05 eV on a centre and 1 point on a share nine times in ten, but another choice of orbitals often changes a share by 10 to 60% of itself, and typically moves a centre by 0.1 eV, or by 0.3 for an early metal's d and 0.7 for a metal's p."}, "notes": ["Our DFT code projects the states on free atoms' orbitals, made orthogonal by Löwdin's method, and our own script averages over energy, so counts and shares are approximate.", "A shell's centre is the mean energy of the middle 80% of its filled states, over all its element's atoms, and its marks are the means around their 10% and 90% points. Its count includes its share of the bonds, so a formally empty shell has one too.", "Energies are from the Fermi level, and states are counted down to −12 eV, or −17 for La 5d and Si 3p. A shell may have gaps between its marks, so its centre is a mean and needn't be a level. Weight in a distant band can pull a mark far out, and the centre too.", "Densities of states are of both spins, and are converged to about 5%, except beside narrow peaks and in dips. Those at the Fermi level are averaged over about 0.1 eV, so beside a steep edge they take in its tail.", "The rest of the states lies in shells that aren't named, such as most elements' outer s, or in no orbital, as between the atoms. Most metals' empty p shells aren't projected on, so their neighbours' counts and shares take in part of that weight.", "The d shell of La is wide enough to take in part of the neighbours' states, so its weight in the filled states and at the Fermi level can be too high.", "The f shell of La is empty in the free atom, so its count is mixed in from other states, and its weight in the filled states and at the Fermi level depends much on the projection."], "values": {"filled_shells": {"La 5d": {"electrons_per_atom": 2.4, "centre_eV": -2.67, "lower_mark_eV": -7.1, "upper_mark_eV": -0.5}, "La 4f": {"electrons_per_atom": 0.2, "centre_eV": -2.04, "lower_mark_eV": -4.7, "upper_mark_eV": -0.4}, "Rh 4d": {"electrons_per_atom": 8.3, "centre_eV": -2.94, "lower_mark_eV": -4.5, "upper_mark_eV": -1.4}, "Si 3p": {"electrons_per_atom": 2.7, "centre_eV": -3.12, "lower_mark_eV": -4.7, "upper_mark_eV": -0.7}}, "states_at_the_fermi_level_per_eV_per_atom": 0.22, "mean_states_per_eV_per_atom_in_ranges_from_the_fermi_level": {"−1.5 to 0 eV": 0.58, "−0.3 to 0 eV": 0.36, "0 to 0.3 eV": 0.41, "0 to 1.5 eV": 0.5}, "shares_at_the_fermi_level_percent": {"Rh 4d": 33, "La 5d": 30, "Si 3p": 24, "La 4f": 5, "the rest": 8}, "states_at_the_fermi_level_per_eV_per_atom_of_its_element": {"La 5d": 0.2, "La 4f": 0.034, "Rh 4d": 0.22, "Si 3p": 0.16}}, "structure": {"cell": {"a": 7.489, "b": 4.528, "c": 6.91}, "sites": [["La", "4c", 0.0193, 0.25, 0.1644], ["Rh", "4c", 0.3646, 0.25, 0.9214], ["Si", "4c", 0.186, 0.25, 0.6122]], "relaxed_in": "r²SCAN", "starting_structure": "a calculated one from the Open Quantum Materials Database"}, "ground_state": {"method": "r²SCAN", "program": "our DFT code", "energy_above_hull_meV_per_atom": 77, "magnetic_order": "none"}, "notes_on_the_results": {"notes": ["Within 1.5 eV of the Fermi level the density of states, per eV and atom and averaged over about 0.1 eV, is highest (0.83) at −1.00 eV. Within 1.5 eV of the Fermi level it is lowest (0.18) at −0.05 eV.", "The remaining notes are on the crystal's structure and ground state.", "The crystal lies 77 meV per atom above another structure of this formula, one from the Materials Project in space group P2_13."]}, "run_times": {"this_property": ["Our DFT code, r²SCAN single point with density of states (12 atoms, 200 k-points, 1,350-point k-mesh for the density of states): 45 s on 16 vCPUs (Intel Xeon)."]}}